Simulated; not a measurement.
{"formula": "Sb2Te3", "space_group": "R-3m", "property": "the optical frequencies, with the atoms that move in each", "method": {"name": "lattice dynamics at Γ, starting from the crystal as relaxed in MS2", "program": "VASP 6.6.1", "run_in": "MS2", "as_run": ["VASP calculated the vibrations at Γ from displacements in MS2, for the relaxed crystal."], "in_general": "The harmonic frequencies at the zone centre of the primitive cell are calculated in the ground state's own method and magnetic order, for a metal or an insulator. They leave out the longitudinal shift, anharmonicity and the rest of the zone, so they can't show that a crystal is stable. Against 15 or more crystals' measurements, r²SCAN's and HSE06's highest frequency was typically 2 or 3% off, more if soft. Our DFT code gives the force constants, or VASP the forces on displaced atoms, from which our own scripts take them. The scripts impose the crystal's symmetry and the acoustic sum rule, and find the modes."}, "notes": ["VASP calculated the vibrations at Γ from displacements in MS2, for the relaxed crystal."], "structure": {"cell": {"a": 4.265, "c": 31.461}, "sites": [["Sb", "6c", 0, 0, 0.3958], ["Te", "3a", 0, 0, 0], ["Te", "6c", 0, 0, 0.217]], "relaxed_in": "MS2", "starting_structure": "a measured one from the Crystallography Open Database"}, "values": {"lowest_optical_vibration_at_Γ_in_cm⁻¹": 47, "highest_vibration_at_Γ_without_the_longitudinal_shift_in_cm⁻¹": 172}, "notes_on_the_results": {"notes": ["Optical vibrations at Γ in cm⁻¹, each with the element that has the largest share of its kinetic energy: 47 (×2, 55% Sb), 63 (66% Te), 78 (×2, 61% Sb), 103 (×2, 100% Te), 113 (100% Te), 117 (×2, 55% Te), 159 (61% Sb), 172 (66% Sb). In a polar crystal these are the transverse frequencies.", "Each element's frequency in cm⁻¹, if one of its atoms moved in every primitive cell, all in step, with the other atoms held, as a root mean square over sites and directions: Sb 99 and Te 93. The root mean square of all the frequencies at Γ, with the three acoustic ones as zero, is 95 cm⁻¹."]}, "run_times": {"this_calculation": ["VASP, MS2 forces in one displaced cell for Γ phonons, 12 runs (5 atoms): from 2.1 min (338 k-points) to 6.2 min (968 k-points) on 16 vCPUs, summing to 50 min."]}}